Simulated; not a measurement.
{"formula": "CdSe", "space_group": "P6_3mc", "property": "point defect", "of": {"defect": "Se vacancy"}, "method": {"name": "DD-RSH-CAM supercell at one k-point, with the atoms relaxed from where r²SCAN+rVV10 left them after a search in PBEsol, and corrected for its size, with r²SCAN+rVV10's changes of energy in a larger supercell of 96 atoms", "program": "VASP 6.6.1, with our DFT code for the band gap and the permittivities, and pydefect 0.10.1 for the correction", "known_error": "Seven anion vacancies' levels were 0.2 eV from measured ones on average; those tests had no larger supercell and no relaxation in the hybrid."}, "notes": ["Charges from +2 to 0 were calculated, in a supercell of 48 atoms whose images lie 11.1 Å apart. There, at one mean-value k-point, away from Γ, VASP relaxed seven defect structures with PBEsol, and then, with r²SCAN+rVV10, the best at each charge that the defect held. A relaxation stops, often at its first step in the second functional, once it is predicted to gain under 4 meV more in the first or 8 meV in the second, and that gain is counted. One that runs out of steps may have up to 50 meV left. The size correction (after Kumagai and Oba) uses a static permittivity of 9.4 to 9.9 by axis."], "caution": "Some of these results are doubtful; see the notes after them.", "structure": {"cell": {"a": 4.317, "c": 7.042}, "sites": [["Cd", "2b", "1/3", "2/3", 0], ["Se", "2b", "1/3", "2/3", 0.3757]], "relaxed_in": "r²SCAN+rVV10", "starting_structure": "a measured one from the Crystallography Open Database"}, "values": {"host_band_gap_eV": 2.1, "stable_charges": [2, 0], "further_charges_may_be_stable": true, "transition_levels": [{"charges": "+2/0", "above_valence_band_eV": 1.4, "below_conduction_band_eV": 0.7}]}, "ground_state": {"method": "r²SCAN+rVV10", "program": "our DFT code", "energy_above_hull_meV_per_atom": 0, "magnetic_order": "none"}, "notes_on_the_results": {"notes": ["VASP then relaxed the perfect cell and three of the defect's structures in DD-RSH-CAM, on the same lattice but without dispersion forces. The perfect cell's atoms hardly moved. The valence-band top is the perfect cell's highest level, moved by r²SCAN's step from its k-point to the true top, and the gap of 2.1 eV is DD-RSH-CAM's by our DFT code. DD-RSH-CAM's share of exact exchange falls from 100% at short range to 16% at long range, which is the inverse of the crystal's electronic permittivity, and is half way between at 0.4 Å.", "With r²SCAN+rVV10, VASP also relaxed the states that are stable or nearly so in a larger supercell, of 96 atoms whose images lie 14.1 Å apart, and corrected them likewise. That changed their energies by +0.03 eV at +2, +0.02 eV at +1 and −0.19 eV at 0. DD-RSH-CAM wasn't run in that cell, and its energies at those charges are given the same changes. A still larger cell might move a level by up to as much again, either way.", "As the Fermi level rises through the gap, the defect's charge goes from +2 to 0. (+2/0) lies 1.40 eV above the valence-band top and 0.70 eV below the conduction-band bottom. It takes more than one electron at once (negative U), and there the charge +1 lies 0.55 eV higher. No negative state was found to be stable in the gap.", "Counting from the valence-band top, the study from r²SCAN+rVV10's energies, in HSE06's gap of 1.6 eV, has (+2/0) at 0.86 eV. That puts (+2/0) 0.73 eV below HSE06's conduction-band bottom.", "At a charge of +2, its 4 nearest Cd (at first 2.64 Å away) move about 0.6 Å outwards. At a charge of 0, its 4 nearest Cd (at first 2.64 Å away) move by up to 0.2 Å outwards and 0.8 Å inwards.", "The defect's own relaxation in DD-RSH-CAM gained 0.01 eV at +2, 0.02 eV at +1 and 0.04 eV at 0.", "No run was made at a negative charge, since the search stops where PBEsol shows no level of the defect's own for more electrons, so such a state isn't ruled out.", "The remaining notes are on the crystal's structure and ground state.", "At its size, the gap in r²SCAN+rVV10 is typically 20 to 40% too narrow, by our tests, and can be under half the real one."]}, "run_times": {"this_property": ["Our DFT code, r²SCAN DFPT permittivity and Born charges with their ground state (4 atoms, 245 k-points, 700-point k-mesh for the density and further k-points of its own for the field's response): 73 s on 4 vCPUs (AMD EPYC).", "Our DFT code, RPA@r²SCAN dielectric matrix at one q-point with its ground state (4 atoms, 2×2×2 k-mesh, 1,020 empty bands, 150 eV screening cutoff): 9 s on 16 vCPUs (AMD EPYC).", "Our DFT code, DD-RSH-CAM single point (4 atoms, 196 k-points): 21 s on 16 vCPUs (AMD EPYC).", "Our DFT code, r²SCAN single point, 2 runs (4 atoms): 6 s (108 k-points) and 7 s (486 k-points) on 4 vCPUs (AMD EPYC).", "Our DFT code, r²SCAN single point with band energies, 3 runs (4 atoms): from 5 s (108 k-points, bands at 3 k-points) to 8 s (108 k-points, bands at 64 k-points) on 4 vCPUs (AMD EPYC), summing to 20 s.", "Our DFT code, HSE06 single point (4 atoms, 196 k-points): 13 s on 16 vCPUs (AMD EPYC).", "Our DFT code, r²SCAN DFPT Γ-point phonons, permittivity and Born charges with their ground state (4 atoms, 245 k-points, 700-point k-mesh for the density and further k-points of its own for the field's response): 83 s on 4 vCPUs (AMD EPYC).", "pydefect, finite-size charge corrections, 10 runs: 2 to 3 s each on 4 vCPUs, summing to 23 s.", "Its runs, timed or not, include those on the perfect crystal, and the semilocal search for the defect's structures."]}}